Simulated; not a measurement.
{"formula": "ZrTa2Ga", "space_group": "Cmcm", "property": "optical response and colour of a metal", "method": {"name": "r²SCAN", "program": "dft", "known_error": "In our tests on 21 metals, its reflectance near 633 nm missed the measured one by 4 percentage points in the median, but by 19 to 28 in copper, TiN and AuAl₂, and in an earlier test by 38 in VN."}, "notes": ["The spectrum is that of independent particles, without local fields or spin–orbit coupling. The free electrons' damping isn't calculated, but taken as 0.1 eV. The transitions between bands are smeared by 0.1 eV, and their lifetimes, which would smooth peaks and dips, are left out.", "A reflectance is a flat surface's at normal incidence, and the colour is that of its mirror reflection in daylight. They and ε are means over polarisations. The film is free-standing and has that mean ε, and the sunlight is AM1.5G. The sphere is far smaller than the wavelength, and a value for a range is a mean over photon energy.", "The lowest plasmon is taken as the first energy at which ε₁ rises through zero with an ε₂ under 2, or under 5 if that zero is sharp. The strongest peak of energy loss can lie far higher. Over 8 eV ε₁ often grazes zero, so the plasmon can be many eV wide, and another zero could have counted. Its energy hasn't been tested against measurement."], "caution": "The crystal's structure or ground state is in some doubt; see the notes after the results.", "values": {"unscreened_plasma_energy_of_free_electrons_eV": 4.38, "least_unscreened_plasma_energy_over_polarisations_eV": 2.61, "polarisation_of_plasmon_and_onset": "along a", "lowest_plasmon_eV": 19.25, "interband_onset_eV": null, "reflectance_percent": {"450 nm": 46, "550 nm": 51, "633 nm": 52, "650 nm": 53}, "permittivity_at_633_nm": {"ε1": -0.73, "ε2": 17}, "interband_ε2": {"0.5 eV": 75, "0.75 eV": 48, "1 eV": 32, "1.25 eV": 27, "1.5 eV": 22, "2 eV": 17, "3 eV": 13, "5 eV": 11}, "plasmonic_quality_−ε1/ε2_at_633_nm": 0.04, "colour_CIELAB": {"L*": 76, "a*": 0, "b*": 5, "C*": 5}, "sunlight_absorbed_by_an_opaque_piece_percent": 41, "daylight_through_a_10_nm_film_percent": 27, "width_of_hyperbolic_range_eV": 0.0, "absorption_of_a_small_sphere_in_water_um2_per_um3": {"400 to 700 nm": 16, "700 to 1350 nm": 5.6}, "mean_interband_ε2_from_800_to_2500_nm": 37}, "structure": {"cell": {"a": 3.531, "b": 19.891, "c": 4.273}, "sites": [["Zr", "4c", 0, 0.1949, 0.25], ["Ta", "4c", 0, 0.5633, 0.25], ["Ta", "4c", 0, 0.9458, 0.25], ["Ga", "4c", 0, 0.3385, 0.25]], "relaxed_in": "r²SCAN", "starting_structure": "a calculated one from the Alexandria database"}, "ground_state": {"method": "r²SCAN", "program": "dft", "energy_above_hull_meV_per_atom": 45, "magnetic_order": "none"}, "notes_on_the_results": {"notes": ["The free electrons' plasma energy is 4.38 eV (5.5 along a, 2.6 along b and 4.5 along c). The plasmon is given for light polarised along a, where the crystal conducts best. That polarisation's ε₁ first rises through zero at 2.37 eV, but with an ε₂ of 14 that is too damped to count as a plasmon. The lowest zero that is sharp, or has little loss, is the plasmon at 19.25 eV.", "For light polarised along a, the ε₂ of the transitions between bands is already over 1 at 0.3 eV, the lowest energy that is looked at, so no onset is given. A clear window, in which it stays under 1 just above the plasmon, is looked for only where the plasmon lies under 5 eV.", "At 633 nm, depending on the polarisation, it reflects 51% along a, 54% along b and 51% along c, a contrast of 4 points by the unrounded values.", "The absorption of a small sphere of it in water has no strong, clear peak between 0.5 and 5 eV, but rises to 42 μm² per μm³ by 5 eV. The sphere's plasmon needs ε₁ near −3.5 and a small ε₂.", "From 1.98 eV to 3.19 eV, ε₁ is negative for one polarisation and positive for another, and that is the widest of several such stretches. But to count as hyperbolic it has to be larger in size than ε₂ in both, and no such range is 0.05 eV wide. Within that stretch it comes nearest at 2.36 eV, where ε is −0.01 + 14i along a, −2.8 + 16i along b and 2.8 + 16i along c.", "The remaining notes are on the crystal's structure and ground state.", "The crystal's relaxation moved far from the starting structure."]}, "run_times": {"this_property": ["r²SCAN single point with independent-particle optics (8 atoms, 432 k-points, 128 bands, k·p interpolation between the k-points): 2.2 min on 4 vCPUs (AMD EPYC)."]}}